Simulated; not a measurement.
{"formula": "MnS2", "space_group": "Pnnm", "property": "pair of antisites", "of": {"defect": "Mn and S on each other's sites", "ends_as": "another defect, in which an exchanged atom lies far from the site that it was given", "charge": 0}, "method": {"name": "r²SCAN supercell, relaxed in a fixed cell", "program": "dft", "known_error": "It wasn't checked against measurement; in our tests larger cells changed it by up to 0.52 eV, and may change it by more where the two atoms aren't neighbours or leave their sites."}, "notes": ["Two nearby atoms of unlike elements, from among Mn and S, were exchanged in a ferromagnetic supercell of 48 atoms that repeats every 10.1 Å, and all atoms were relaxed in the fixed cell.", "The remaining notes are on the crystal's structure and ground state.", "Without a U, r²SCAN can turn an insulating sulfide or selenide with moments into a metal, as r²SCAN did GaV₄S₈ in our tests, though most such metals had no gap in HSE06 either.", "r²SCAN can give a metal moments that are too large, or that the real one lacks, and can choose the wrong order.", "r²SCAN's large moments on Mn made several metals' volumes over 5% too large in our tests."], "structure": {"cell": {"a": 5.058, "b": 5.938, "c": 3.481}, "sites": [["Mn", "2a", 0, 0, 0], ["S", "4g", 0.2229, 0.3685, 0]], "relaxed_in": "r²SCAN", "starting_structure": "a calculated one from the Materials Project"}, "values": {"energy_to_exchange_two_nearby_atoms_eV": 1.92}, "ground_state": {"method": "r²SCAN", "program": "dft", "energy_above_hull_meV_per_atom": 160, "magnetic_order": "ferromagnetic"}, "notes_on_the_results": {"notes": ["The cheapest pair is Mn–S (2.37 Å), whose exchange takes 1.92 eV.", "The exchanged Mn ends 2.3 Å from the site that it was given, so the energy is that of what the swap turns into, and not of a plain pair of antisites. The distances that shorten by 0.4 Å or more, to under 3.6 Å, are 1 Mn–S from 2.74 to 2.30 Å, 3 Mn–S from 3.44 to 2.34 Å, 1 Mn–S from 4.43 to 2.38 Å, 1 S–S from 2.46 to 2.05 Å, 1 Mn–Mn from 4.12 to 2.88 Å, 1 Mn–Mn from 5.24 to 3.42 Å and 3 more, which may include new bonds. In all, 1 S and 1 Mn move by 0.7 to 2.3 Å.", "The exchanged atoms' moments: Mn +3.5 μB, against +3.5 on its own site. Each is counted in a sphere whose size follows the atom's shortest bond, so part of a change can come from that. It changes the crystal's net moment by +3.83 μB.", "One S lies 5.6 Å away, about as far as the supercell reaches, yet its bond to one S, which is 4.9 Å from the defect, goes from 2.74 to 2.92 Å. So the distortion may be that of the defect and its copies together, and a lone one's may differ. A learned potential (PET-OMat) finds that Mn–S (2.37 Å) goes back, so DFT started that pair from the undistorted crystal. Also relaxed: Mn–S (2.46 Å), 1.04 eV higher; Mn–S (3.92 Å), 1.38 eV higher; Mn–S (4.12 Å), 1.51 eV higher; Mn–S (4.50 Å) from its first guess, 1.55 eV higher; Mn–S (4.50 Å) from a pushed guess, 1.75 eV higher. Part of that comparison is only on the relaxation's coarser k-points. A further pair was relaxed only with that potential, which can't rule out Mn–S (4.26 Å). The relaxation kept any symmetry that the pair has, which may be all that stops its atoms from going back.", "The remaining notes are on the crystal's structure and ground state.", "The crystal lies 160 meV per atom above another structure of this formula, one built by analogy with a form of VS₂, in space group P-3m1."]}, "run_times": {"this_property": ["The learned potential PET-OMat, relaxations of a supercell with an antisite pair, 2 runs (48 atoms): 23 s (2 defect positions) and 59 s (4 defect positions) on 16 vCPUs (AMD EPYC).", "r²SCAN relaxation in a fixed cell, 12 runs (48 atoms, 3×3×3 k-mesh, spin-polarised): from 47 s (7 steps) to 6.0 min (20 steps) on 16 vCPUs, summing to 38 min.", "r²SCAN single point, 11 runs (spin-polarised): from 15 s (6 atoms, 1,536 k-points) to 9.3 min (48 atoms, 192 k-points) on 16 vCPUs, summing to 33 min.", "r²SCAN single point (6 atoms, 216 k-points, spin-polarised): 7 s on 4 vCPUs (Intel Xeon).", "Together these used 19 vCPU-hours.", "Its runs, timed or not, include those on the perfect crystal."]}}